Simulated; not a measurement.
{"formula": "C10H12FNO3", "space_group": "P2_1", "property": "band gap", "method": {"name": "HSE06, without phonons or spin–orbit coupling, but for the values that name the coupling", "program": "dft", "known_error": "In our tests on crystals of molecules or rare-gas atoms, HSE06's gap was 2 to 4.6 eV narrower than our G₀W₀'s and 3.8 narrower than one measured band gap, though 0.3 above one edge of absorption."}, "notes": ["Coordinates of k are in the reciprocal axes of the conventional cell."], "structure": {"cell": {"a": 5.863, "b": 5.263, "c": 15.525, "beta": 91.91}, "sites": [["C", "2a", 0.0157, 0, 0.2832], ["C", "2a", 0.0595, 0.5064, 0.8781], ["C", "2a", 0.1, 0.3979, 0.7982], ["C", "2a", 0.1683, 0.4118, 0.9523], ["C", "2a", 0.2343, 0.8519, 0.3047], ["C", "2a", 0.2479, 0.1912, 0.7929], ["C", "2a", 0.3185, 0.2077, 0.948], ["C", "2a", 0.3444, 0.9113, 0.3931], ["C", "2a", 0.3544, 0.1029, 0.8678], ["C", "2a", 0.3778, 0.1953, 0.4091], ["H", "2a", 0.0604, 0.2005, 0.2726], ["H", "2a", 0.0544, 0.1683, 0.1181], ["H", "2a", 0.0375, 0.8498, 0.4515], ["H", "2a", 0.1387, 0.5001, 1.014], ["H", "2a", 0.2, 0.6473, 0.3017], ["H", "2a", 0.2249, 0.6027, 0.4634], ["H", "2a", 0.2546, 0.6041, 0.6514], ["H", "2a", 0.2591, 0.8714, 0.5216], ["H", "2a", 0.2856, 0.1045, 0.7316], ["H", "2a", 0.3582, 0.8925, 0.2556], ["H", "2a", 0.4074, 0.1335, 1.0048], ["H", "2a", 0.5106, 0.8183, 0.3975], ["O", "2a", 0.1282, 0.48, 0.6454], ["O", "2a", 0.2528, 0.2969, 0.4637], ["O", "2a", 0.4692, 0.8059, 0.6317], ["N", "2a", 0.2059, 0.8024, 0.4626], ["F", "2a", 0.4964, 0.4078, 0.1381]], "relaxed_in": "r²SCAN+rVV10", "starting_structure": "a measured one from the Crystallography Open Database"}, "values": {"band_gap_eV": 5.01, "gap_type": "indirect", "valence_top_at": "zone-boundary point k = (0.5, 0.5, −0.5)", "conduction_bottom_at": "Γ", "least_direct_gap_eV": 5.17, "least_direct_gap_at": "Γ", "band_gap_with_spin_orbit_eV": 5.01}, "ground_state": {"method": "r²SCAN+rVV10", "program": "dft", "energy_above_hull_meV_per_atom": 193, "band_gap_eV": 4.19, "magnetic_order": "none"}, "notes_on_the_results": {"notes": ["Spin–orbit coupling doesn't change the gap in r²SCAN on this structure, and so is taken not to change HSE06's."]}, "run_times": {"this_property": ["HSE06 single point with band energies (54 atoms, 12 k-points, bands at 6 k-points): 29 s on 16 vCPUs (AMD EPYC).", "r²SCAN single point (54 atoms, 18 k-points): 27 s on 4 vCPUs (AMD EPYC).", "r²SCAN single point (54 atoms, 80 k-points): 16 s on 16 vCPUs (AMD EPYC).", "r²SCAN single point with band energies, 2 runs (54 atoms, 18 k-points): 15 s (bands at 26 k-points) and 20 s (bands at 55 k-points) on 16 vCPUs (AMD EPYC).", "r²SCAN+SOC single point with band energies (54 atoms, 18 k-points, with a search for the band edges over many further k-points): 2.0 min on 16 vCPUs (AMD EPYC).", "Together these used 55 vCPU-minutes.", "Of these, the runs added for a study of the band edges with spin–orbit coupling (methods run: r²SCAN, r²SCAN+SOC) used 47 vCPU-minutes.", "A calculation may also rest on runs that weren't added for it."]}}